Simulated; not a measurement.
{"formula": "CaAg8", "space_group": "I4/mmm", "property": "plasma frequency and Fermi velocity", "method": {"name": "r²SCAN", "program": "The DFT code and BoltzTraP2 26.3.1", "known_error": "In our tests on 28 metals, its plasma frequencies missed the measured ones by 13% in the median and were mostly too high, most of all in the magnets Fe and FeSn, at 1.7 and 2.6 times the measured."}, "notes": ["BoltzTraP2 interpolated the bands from 780 irreducible k-points. The sums over the Fermi surface are at 300 K, without spin–orbit coupling. The plasma frequency is Drude's, unscreened. All electrons are taken to have one mean free path λ, which isn't calculated. Correlations that make electrons heavier are left out."], "structure": {"cell": {"a": 8.824, "c": 4.287}, "sites": [["Ca", "2a", 0, 0, 0], ["Ag", "8h", 0.3265, 0.3265, 0], ["Ag", "8i", 0.339, 0, 0]], "relaxed_in": "r²SCAN", "starting_structure": "a calculated one from the Alexandria database"}, "values": {"plasma_frequency_eV": 6.48, "rms_fermi_velocity_1e5_m_per_s": 9.56, "resistivity_times_mean_free_path_1e-16_ohm_m2": 11.8, "lowest_plasma_frequency_eV": 6.32, "highest_plasma_frequency_eV": 6.78, "resistivity_times_mean_free_path_along_best_axis_1e-16_ohm_m2": 11.0, "resistivity_times_mean_free_path_along_worst_axis_1e-16_ohm_m2": 12.3}, "ground_state": {"method": "r²SCAN", "program": "dft", "energy_above_hull_meV_per_atom": 59, "magnetic_order": "none"}, "notes_on_the_results": {"notes": ["The plasma frequency is 6.32 eV in the ab plane and 6.78 along c, with a root mean square of 6.48. On their own k-mesh, these sums have 0.33 states per eV and atom at the Fermi level.", "The resistivity times λ is 12.3 × 10⁻¹⁶ Ω m² in the ab plane and 11.0 along c, with a harmonic mean of 11.8."]}, "run_times": {"this_property": ["r²SCAN single point with band energies (9 atoms, 320 k-points, bands at 78 k-points): 22 s on 4 vCPUs (AMD EPYC).", "r²SCAN single point with band energies, 6 runs (9 atoms, 320 k-points): from 9 s (bands at 120 k-points) to 21 s (bands at 780 k-points) on 16 vCPUs (AMD EPYC), summing to 1.7 min.", "BoltzTraP2, band interpolation and Boltzmann transport, 4 runs (9 atoms, 5 bands): from 11 s (357 irreducible k-points) to 15 s (780 irreducible k-points) on 4 vCPUs (Intel Xeon), summing to 52 s.", "Together these used 32 vCPU-minutes."]}}